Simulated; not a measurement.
{"formula": "MgAuZn11", "space_group": "C2/m", "property": "optical response and colour of a metal", "method": {"name": "r²SCAN", "program": "dft", "known_error": "In our tests on 21 metals, its reflectance near 633 nm missed the measured one by 4 percentage points in the median, but by 19 to 28 in copper, TiN and AuAl₂, and in an earlier test by 38 in VN."}, "notes": ["The spectrum is that of independent particles, without local fields or spin–orbit coupling. The free electrons' damping isn't calculated, but taken as 0.1 eV. The transitions between bands are smeared by 0.1 eV, and their lifetimes, which would smooth peaks and dips, are left out.", "A reflectance is a flat surface's at normal incidence, and the colour is that of its mirror reflection in daylight. They and ε are means over polarisations. The film is free-standing and has that mean ε, and the sunlight is AM1.5G. The sphere is far smaller than the wavelength, and a value for a range is a mean over photon energy.", "The lowest plasmon is taken as the first energy at which ε₁ rises through zero with an ε₂ under 2, or under 5 if that zero is sharp. The strongest peak of energy loss can lie far higher. Over 8 eV ε₁ often grazes zero, so the plasmon can be many eV wide, and another zero could have counted. Its energy hasn't been tested against measurement."], "structure": {"cell": {"a": 5.299, "b": 12.519, "c": 6.597, "beta": 113.67}, "sites": [["Mg", "2a", 0, 0, 0], ["Au", "2c", 0, 0, 0.5], ["Zn", "2d", 0, 0.5, 0.5], ["Zn", "4e", 0.25, 0.25, 0], ["Zn", "8j", 0.0995, 0.3871, 0.2163], ["Zn", "8j", 0.1871, 0.1761, 0.3518]], "relaxed_in": "r²SCAN", "starting_structure": "a calculated one from the Alexandria database"}, "values": {"unscreened_plasma_energy_of_free_electrons_eV": 6.53, "least_unscreened_plasma_energy_over_polarisations_eV": 6.02, "polarisation_of_plasmon_and_onset": "in the direction in which the crystal conducts best", "lowest_plasmon_eV": 11.76, "interband_onset_eV": null, "reflectance_percent": {"450 nm": 79, "550 nm": 78, "633 nm": 78, "650 nm": 77}, "permittivity_at_633_nm": {"ε1": -27, "ε2": 32}, "interband_ε2": {"0.5 eV": 152, "0.75 eV": 96, "1 eV": 65, "1.25 eV": 46, "1.5 eV": 40, "2 eV": 30, "3 eV": 10, "5 eV": 2.3}, "plasmonic_quality_−ε1/ε2_at_633_nm": 0.86, "colour_CIELAB": {"L*": 91, "a*": 0, "b*": -1, "C*": 1}, "sunlight_absorbed_by_an_opaque_piece_percent": 20, "daylight_through_a_10_nm_film_percent": 12, "width_of_hyperbolic_range_eV": 0.0, "absorption_of_a_small_sphere_in_water_um2_per_um3": {"400 to 700 nm": 7.1, "700 to 1350 nm": 2.2}, "mean_interband_ε2_from_800_to_2500_nm": 73}, "ground_state": {"method": "r²SCAN", "program": "dft", "energy_above_hull_meV_per_atom": 52, "magnetic_order": "none"}, "notes_on_the_results": {"notes": ["The free electrons' plasma energy is 6.53 eV (7.1 along a, 6.4 along b and 6.0 perpendicular to the ab plane). The plasmon is given for light polarised in the direction in which the crystal conducts best. With the transitions between bands, the lowest plasmon lies at 11.76 eV, where that polarisation's ε₁ rises through zero and ε₂, with the free electrons' part, is 0.93.", "For light polarised in the direction in which the crystal conducts best, the ε₂ of the transitions between bands is already over 1 at 0.3 eV, the lowest energy that is looked at, so no onset is given. A clear window, in which it stays under 1 just above the plasmon, is looked for only where the plasmon lies under 5 eV.", "At 633 nm, depending on the polarisation, the reflectance runs from 76 to 81%, a contrast of 6 points by the unrounded values.", "The absorption of a small sphere of it in water has no strong, clear peak between 0.5 and 5 eV, but rises to 122 μm² per μm³ by 5 eV. The sphere's plasmon needs ε₁ near −3.5 and a small ε₂."]}, "run_times": {"this_property": ["r²SCAN single point with independent-particle optics (13 atoms, 375 k-points, 145 bands, k·p interpolation between the k-points): 93 s on 16 vCPUs (Intel Xeon)."]}}